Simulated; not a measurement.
{"step": "CH3OH* → CH2OH* + H*", "face": "Rh(111)", "about": "Part of a network of reactions for the thermal atomic layer deposition of Rh on itself. The slab was cut from the crystal at rev-vdW-DF2's lattice (a = 3.811 Å), and is 6.6 Å thick, with its lowest 50% of atoms held. In rev-vdW-DF2's tests of this slab with Cl, CO and an adatom, a finer k-mesh than the energies' moved an energy of adsorption by up to 0.01 eV (0.6%), a wider cell (where the site was the same) by 0.04 eV (2.1%), and more held layers by 0.06 eV (3.0%), where the percentages are of those energies' mean size. The clean slab has no moment in rev-vdW-DF2, but r²SCAN+rVV10 has a magnetic state that is 3 meV an atom lower, which isn't used.", "method": "Plane-wave PAW DFT in our DFT code. rev-vdW-DF2 made the structures and vibrations, from starts that learned potentials proposed, and r²SCAN+rVV10, optB88-vdW and RPBE are single points on those structures. optB88-vdW is close kin to rev-vdW-DF2, so their agreement shows little, and RPBE has no dispersion, so it binds large fragments too weakly. A star marks what is adsorbed. Each fragment is alone in its cell on a clean face, where a film that grows is crowded and rough. Energies are electronic, with no zero-point energy unless they say so. The slab is Rh64, with its lowest 32 atoms held, in a cell of 1.01 nm² by 25 Å, with a dipole correction. Its k-mesh is 2×2 shifted for structures and 3×3 shifted for energies, which are extrapolated from a Gaussian smearing of 0.2 eV. Each energy had a search for lower electronic states. rev-vdW-DF2's also tested for a magnet, and the other methods have spin only where it found one. Wavenumbers are with the slab held still, so by the reduced mass the stretch of a bond to one of its atoms is too low, by up to about half where that atom is much the lighter. Reactants and products are each at their lowest found, and apart, from runs that aren't among those timed here. Free molecules and solids were relaxed in rev-vdW-DF2 too, in cells and meshes of their own, and each method has one cutoff for them and the slab. Atoms count as bonded within 1.22 times the sum of their covalent radii plus 0.1 Å, and hollows of different stacking aren't told apart.", "search": "The learned potential PET-MAD began 18 scans and 40 guesses with the bonds half made, and refined the lowest, which it also tried at 24 other places. Another learned potential climbed from 32 copies of the lowest tops. DFT tried 2 of the lowest paths, and a lower one may exist. Moves between sites and conformers are taken to be faster than the step. One calculator jumped between all these structures, which is the likely cause of any warning on its trajectory's energy.", "known_errors": ["Against 15 barriers of small molecules on Ru, Rh, Ir and NiAl, derived from measurements (three are those of functionals that match molecular beams, one of them RPBE), the mean absolute error was 0.41 eV (46% of the mean size) in rev-vdW-DF2, 0.50 (55%) in r²SCAN+rVV10, 0.35 (39%) in optB88-vdW and 0.16 (18%) in RPBE. On average rev-vdW-DF2 put the 7 from the gas 0.56 eV (77%) too low, the 5 splittings on the surface 0.29 eV (31%) too low and the 3 recombinations 0.28 eV (22%) too high. In rev-vdW-DF2, 29 differences between them of over 0.2 eV (0.87 on average) were 58% off, and 86% had the right sign. So rev-vdW-DF2 missed our pass mark (0.2 eV and 25%, with differences under 50% off and 85% right in sign). RPBE met it. Trends between faces are barely tested. No measured case had a halogen, a precursor or a large ligand, or was on Mo or a silicide.", "A random 162 steps were searched again on PET-MAD alone, about three times as hard and from another seed. In rev-vdW-DF2 its top was over 0.1 eV lower (about 14% of a typical barrier) in 24, and that much higher in 11. Only 10 of the lower ones were converged saddles that lead to the products, and those were at most 0.5 eV lower.", "As a test of the program alone, VASP made r²SCAN+rVV10 single points on the same structures for 1099 steps of smaller fragments without spin. Its barriers differed from our DFT code's by a mean 0.004 eV (0.6% of their mean size), and by at most 0.03."], "outcome": "The top is a saddle that was converged on DFT's forces, with a negative curvature along its mode. DFT relaxations from its two sides gave the structures before and after it. Those could stop at 0.05 eV/Å, so either may be a shelf and no true minimum.", "top_above_the_reactants_eV": {"rev-vdW-DF2": 0.68, "r²SCAN+rVV10": 0.65, "optB88-vdW": 0.79, "RPBE": 0.89, "range": "0.24 eV, 32% of their mean size (0.14 eV without RPBE)"}, "top_above_the_free_molecule_eV": {"rev-vdW-DF2": 0.02, "r²SCAN+rVV10": -0.18, "optB88-vdW": 0.1, "RPBE": 0.86, "range": "1.04 eV, 359% of their mean size (0.28 eV without RPBE)", "signs": "differ"}, "reaction_energy_eV": {"rev-vdW-DF2": -0.13, "r²SCAN+rVV10": -0.22, "optB88-vdW": -0.04, "RPBE": 0.12, "range": "0.34 eV, 267% of their mean size (0.18 eV without RPBE)", "signs": "differ, but only by RPBE's"}, "rates": {"about": "By transition-state theory, at kT/h over the highest in free energy of the top and the two sides, with no tunnelling, diffusion or count of equivalent paths. Where two fragments meet, a constant is per site, and is to be multiplied by both coverages. The adsorbate's atoms vibrate harmonically on a rigid slab, with imaginary modes and those under 50 cm⁻¹ raised to that, which understates the entropy of what is loosely bound.", "°C": [200, 300, 400], "forward": {"rev-vdW-DF2_zero_point_change_to_the_top_eV": -0.17, "rev-vdW-DF2_prefactor_over_the_top_at_300_°C_per_s": "8.6e+11", "log10_rate_constant_per_s": {"rev-vdW-DF2": [6.4, 7.4, 8.1], "r²SCAN+rVV10": [6.8, 7.7, 8.4], "optB88-vdW": [5.2, 6.4, 7.3], "RPBE": [4.1, 5.5, 6.5], "range": [2.7, 2.2, 1.9], "range_without_RPBE": [1.6, 1.3, 1.1]}}, "backward": {"rev-vdW-DF2_zero_point_change_to_the_top_eV": -0.02, "rev-vdW-DF2_prefactor_over_the_top_at_300_°C_per_s": "1.8e+13", "log10_rate_constant_per_s": {"rev-vdW-DF2": [4.7, 6.3, 7.4], "r²SCAN+rVV10": [4.2, 5.8, 7.0], "optB88-vdW": [4.5, 6.1, 7.2], "RPBE": [5.1, 6.6, 7.6], "range": [0.9, 0.8, 0.6], "range_without_RPBE": [0.5, 0.5, 0.4]}}, "from_the_gas": {"about": "Of an ideal gas that is trapped at every collision, and then either leaves or takes this step, on 15 sites a nm².", "collisions_per_site_and_s_at_10_Pa": [14000.0, 13000.0, 12000.0], "log10_chance_per_collision": {"rev-vdW-DF2": [-3.2, -3.3, -3.3], "r²SCAN+rVV10": [-1.1, -1.5, -1.8], "optB88-vdW": [-4.0, -3.9, -3.8], "RPBE": [-12.2, -10.7, -9.6], "range": [11.1, 9.2, 7.8], "range_without_RPBE": [2.9, 2.4, 2.0]}}}, "in_rev-vdW-DF2": {"apart": {"CH3OH*": "O to 1 Rh", "CH2OH*": "C to 1 Rh; O to 1 Rh", "H*": "H to 3 Rh"}, "along_the_path": {"before": {"eV_against_the_top_on_the_structures_mesh": -0.67, "parting_C1–H2_Å": 1.1, "bonded": "O to 1 Rh"}, "top": {"eV_against_the_top_on_the_structures_mesh": 0.0, "parting_C1–H2_Å": 1.47, "bonded": "C to 1 Rh; H to 1 Rh; O to 1 Rh"}, "after": {"eV_against_the_top_on_the_structures_mesh": -0.72, "parting_C1–H2_Å": 2.5, "bonded": "C to 1 Rh; H to 3 Rh; O to 1 Rh"}}, "at_the_top": {"bonds_to_the_slab_Å": {"C1–Rh(s)": [2.25], "H2–Rh(s)": [1.66], "O5–Rh(s)": [2.33]}, "own_bonds_Å": {"C1–H3": 1.1, "C1–H4": 1.1, "C1–O5": 1.43, "O5–H6": 0.98}, "bader_charge_e": 0.02, "bader_charges_e": {"C1": 0.33, "H2": 0.01, "H3": 0.06, "H4": 0.08, "O5": -1.02, "H6": 0.56}, "work_function_eV": {"clean": 5.43, "with_it": 4.76}, "d_band_centre_of_the_bonded_atoms_when_clean_eV": -1.77, "largest_move_of_a_slab_atom_Å": 0.13, "wavenumbers_cm-1": "918i 102 117 135 220 387 485 548 757 926 1057 1165 1300 1392 1749 2953 3028 3486", "structure_Å": "C1 0.00 0.00 2.28; H2 -0.62 -0.98 1.37; H3 -0.31 -0.68 3.09; H4 1.05 0.28 2.41; O5 -0.78 1.20 2.29; H6 -1.73 0.96 2.40; Rh(s) 0.38 -0.51 0.12; Rh(s) -0.97 1.82 0.04"}}, "notes": ["No barrier was sought between the gas and its adsorbed state."], "run_times": ["a search for a fragment's poses with the learned potential PET-MAD (70 atoms): 238 s on 16 vCPUs (AMD EPYC).", "a search for a step's saddles with the learned potential PET-MAD (70 atoms): 1,145 s on 16 vCPUs (AMD EPYC).", "rev-vdW-DF2 search for a saddle and its ends in our DFT code, with the learned potential PET-MAD choosing the steps (70 atoms): 409 s on 16 vCPUs (AMD EPYC).", "rev-vdW-DF2 relaxation of a slab in our DFT code (64 atoms): 27 s on 16 vCPUs (AMD EPYC).", "rev-vdW-DF2 single point on a slab in our DFT code, with a search for lower electronic states, 3 runs (64 to 70 atoms): 18 to 307 s each on 16 vCPUs (AMD EPYC).", "r²SCAN+rVV10 single point on a slab in our DFT code, with a search for lower electronic states, 2 runs (64 to 70 atoms): 101 to 236 s each on 16 vCPUs (AMD EPYC).", "optB88-vdW single point on a slab in our DFT code, with a search for lower electronic states, 2 runs (64 to 70 atoms): 40 to 51 s each on 16 vCPUs (AMD EPYC).", "RPBE single point on a slab in our DFT code, with a search for lower electronic states, 2 runs (64 to 70 atoms): 29 to 42 s each on 16 vCPUs (AMD EPYC).", "searches for saddles and their ends with a learned potential, and not DFT (70 atoms): 21 s on one shared H100.", "rev-vdW-DF2 force constants of an adsorbate by finite differences in our DFT code (70 atoms): 651 s on 16 vCPUs (AMD EPYC)."]}